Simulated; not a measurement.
{"formula": "CuInSe2", "space_group": "I-42d", "property": "the elastic constants, and the bulk, shear and Young's moduli, in a hybrid", "method": {"name": "small strains in a hybrid, starting from the crystal as relaxed in PBE0", "program": "dft", "run_in": "PBE0", "as_run": ["The DFT code strained the relaxed crystal in PBE0. Its stresses are corrected for a coarse k-mesh by runs of r²SCAN. r²SCAN has next to no gap there, so that correction is rough. With unscreened exchange a metal's shear constants may be further off."], "in_general": "The crystal is strained slightly along each independent direction, in the hybrid that relaxed it and its own magnetic order. Each cell's atoms are relaxed on a coarse k-mesh, and r²SCAN's change of stress on a fine one corrects for that, except in a magnetic or correlated insulator, or where a strain nearly closes r²SCAN's gap. The moduli are Hill's means at 0 K. The DFT code relaxes the crystal and each strained cell's atoms, and gives the stresses. Our own scripts combine them and fit the constants."}, "caution": "Some of these results are doubtful; see the notes after them.", "structure": {"cell": {"a": 5.822, "c": 11.715}, "sites": [["Cu", "4a", 0, 0, 0], ["In", "4b", 0, 0, 0.5], ["Se", "8d", 0.2272, 0.25, 0.125]], "relaxed_in": "PBE0", "starting_structure": "a measured one from the Crystallography Open Database"}, "values": {"bulk_modulus_in_GPa": 58, "shear_modulus_in_GPa": 24, "Young's_modulus_in_GPa": 63}, "notes_on_the_results": {"notes": ["The DFT code strained the relaxed crystal in PBE0. Its stresses are corrected for a coarse k-mesh by runs of r²SCAN. r²SCAN has next to no gap there, so that correction is rough. With unscreened exchange a metal's shear constants may be further off.", "Elastic constants in GPa (atoms relaxed under strains of about 2%, x along a and y in the plane of a and b): C₁₁ = 76.1, C₁₂ = 47.8, C₁₃ = 48.8, C₃₃ = 79.3, C₄₄ = 34.0, C₆₆ = 33.1.", "A polycrystal, by Hill's mean: bulk modulus 58.0 GPa, shear modulus 23.9 GPa, Young's modulus 63.1 GPa, Poisson's ratio 0.32.", "With 147 k-points on the coarse mesh in place of 75, the bulk and shear moduli are 58.0 and 23.8 GPa, and single strains' stiffnesses move by up to 1%.", "Held at the hybrid's lattice and not its own, and with its atoms relaxed, r²SCAN gives a bulk modulus of 58.4 GPa and a shear modulus of 23.5 GPa."], "on_the_method": {"caveats": ["With 147 k-points on the coarse mesh in place of 75, the bulk and shear moduli are 58.0 and 23.8 GPa, and single strains' stiffnesses move by up to 1%."]}}, "run_times": {"this_calculation": ["r²SCAN relaxation in a fixed cell for the elastic constants, 5 runs (8 atoms, 12×12×12 k-mesh): from 42 s (3 steps) to 4.3 min (7 steps) on 16 vCPUs (AMD EPYC), summing to 13 min.", "PBE0 relaxation in a fixed cell for the elastic constants, 4 runs (8 atoms, 75 k-points): from 2.6 min (4 steps) to 9.2 min (5 steps) on 16 vCPUs (AMD EPYC), summing to 21 min.", "r²SCAN single point for the elastic constants, 8 runs (8 atoms): from 8 s (75 k-points) to 24 s (147 k-points) on 4 vCPUs, summing to 2.0 min.", "r²SCAN single point for the elastic constants, 4 runs (8 atoms, 12×12×12 k-mesh): 20 to 47 s each on 16 vCPUs (AMD EPYC), summing to 2.0 min.", "PBE0 single point for the elastic constants, 4 runs (8 atoms, 147 k-points): 4.9 to 11 min each on 16 vCPUs, summing to 30 min.", "Together these used 18 vCPU-hours."]}}